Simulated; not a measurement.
{"formula": "V2Rh3Ir3", "space_group": "Amm2", "property": "electric field gradients and quadrupole couplings", "method": {"name": "r²SCAN", "program": "dft", "known_error": "These runs use's own PAW data, which differ from the ground state's."}, "notes": ["The gradients are for atoms at rest. Vzz is the tensor's principal value of largest size. A coupling is the size of eQVzz/h, for the isotope's tabulated quadrupole moment Q (Stone, IAEA, INDC(NDS)-0833, 2021). A site's number counts its element's sites in the structure's order.", "Spin–orbit coupling is left out, which can move the gradients at and beside Ir. In our tests it moved some heavy elements' by next to nothing, and Bi's in Bi₂Se₃ by over half."], "caution": "Some of these results are doubtful; see the notes after them.", "values": {"sites": {"V1": {"Vzz_1e21_V_per_m2": 1.65, "asymmetry": 0.53, "isotope": "51V", "quadrupole_coupling_size_MHz": 2.08, "highest_NQR_line_MHz": 0.433}, "V2": {"Vzz_1e21_V_per_m2": -2.19, "asymmetry": 1.0, "isotope": "51V", "quadrupole_coupling_size_MHz": 2.76, "highest_NQR_line_MHz": 0.527}, "Rh1": {"Vzz_1e21_V_per_m2": 2.51, "asymmetry": 0.3}, "Rh2": {"Vzz_1e21_V_per_m2": 3.13, "asymmetry": 0.83}, "Ir1": {"Vzz_1e21_V_per_m2": -10.6, "asymmetry": 0.19, "Vzz_axis": "along a", "isotope": "191Ir", "quadrupole_coupling_size_MHz": 208, "highest_NQR_line_MHz": 105}, "Ir2": {"Vzz_1e21_V_per_m2": 8.22, "asymmetry": 0.69, "Vzz_axis": "at 76° to its shortest bond (to V)", "isotope": "191Ir", "quadrupole_coupling_size_MHz": 162, "highest_NQR_line_MHz": 87.3}}}, "structure": {"cell": {"a": 4.304, "b": 5.401, "c": 9.356}, "sites": [["V", "2a", 0, 0, 0], ["V", "2b", 0.5, 0, 0.3335], ["Rh", "2a", 0, 0, 0.4997], ["Rh", "4e", 0.5, 0.2494, 0.0821], ["Ir", "2b", 0.5, 0, 0.8342], ["Ir", "4d", 0, 0.2483, 0.2497]], "relaxed_in": "r²SCAN", "starting_structure": "a calculated one from the Open Quantum Materials Database"}, "ground_state": {"method": "r²SCAN", "program": "dft", "energy_above_hull_meV_per_atom": 0, "magnetic_order": "none"}, "notes_on_the_results": {"notes": ["By Löwdin's projections in the DFT code, Ir1's d orbitals hold 7.87 electrons, and dxy + dx²−y² − (dxz + dyz)/2 − dz² is +0.03, with z along the axis of Vzz; Ir2's d orbitals hold 7.88 electrons, and dxy + dx²−y² − (dxz + dyz)/2 − dz² is −0.02, with z along the axis of Vzz. These counts move charge from anions to cations, so they compare only between sites with like neighbours, and to about 0.03 electron. A positive imbalance makes Vzz more positive, but uneven p orbitals, which aren't counted, often outweigh it.", "The gradient at Ir1 and Ir2 is less sure than the known error says.", "At V1, V2, Rh1 and Rh2, a coarser mesh of k-points may change the gradient by up to a quarter, or by 0.04 × 10²¹ V/m² where it is small.", "Where the asymmetry is near 1, Vzz's sign and axis say little."]}, "run_times": {"this_property": ["r²SCAN single point with electric field gradients (8 atoms, 3,510 k-points): 5.8 min on 4 vCPUs (Intel Xeon).", "r²SCAN single point with electric field gradients on a coarser k-mesh as a check (8 atoms, 1,728 k-points): 79 s on 4 vCPUs (Intel Xeon).", "r²SCAN single point (8 atoms, 864 k-points): 61 s on 4 vCPUs (AMD EPYC).", "Together these used 33 vCPU-minutes."]}}